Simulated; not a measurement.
{"film": "amorphous Ga–Sn oxide (Ga:Sn = 1:1)", "defect": "an oxygen vacancy", "series": "Oxygen vacancies in amorphous Ga–Sn oxide (Ga:Sn = 1:1), from site to site", "method": "Plane-wave PAW DFT in our DFT code, at the one k-point (¼, ¼, ¼) and at the film's own fixed lattice. r²SCAN found the structures, with the middle of a smooth cutoff at 330 eV in the searches and then at 540 eV. HSE06, DD-PBE0 and HISS are single points at those structures, at 510 eV. DD-PBE0 has 1/ε∞ = 0.279 of exact exchange, by the film's calculated ε∞, and HISS is a double range-separated hybrid. An even number of electrons was relaxed without spin, and then tested for a lower magnetic state in r²SCAN, but in the hybrids only at saddles with a narrow gap. \"HSE06, relaxed\" is no single point, but has each structure converged again in HSE06. At each charge DFT relaxed starting structures about the site, and for a full shell that stayed there a learned potential proposed more. The lowest form at the site was taken, which needn't be the lowest in the cell. Where hops were searched, it then settled, step by step, into any lower minimum that it reaches with its electrons kept, either over less than 0.2 eV or, if that minimum is no hop away, by a way no higher than its lowest hop. Values are for the settled form unless they say otherwise. A vacancy lies at that O site of the perfect film which is left over when all O are matched to those by the least movement, so it can move while trapped electrons stay on some of the same metals. An ionised one often settles at another site, and its main level then includes that move. Annealing, which wasn't done, would let an ionised one find lower sites and the glass close up further about it, and so raise its levels. Where no other start held two electrons, some moved metals or an O by 1 to 3 Å to make room for them, and how fast such a form arises is unknown. A formation energy has the Fermi level at the conduction edge, counts O from ½O₂ and H from ½H₂ at rest, and has Kumagai and Oba's correction for a charge's images. A level (q/q′) is the Fermi level at which those charges tie. Levels are counted from the same method's conduction edge in the perfect cell, with its atoms at rest, so a negative one is in the gap and a positive one in the band. That edge is at Γ, from a 2×2×2 mesh. Electrons that spread over more than a quarter of the atoms are the band's, and give no value. Atoms' shares and charges, lengths and harmonic wavenumbers are r²SCAN's. A free energy adds the ideal gas and three modes for each atom that comes or goes, and no other change in the film's vibrations or edges. To see whether the glass itself had relaxed, each full shell's form was undone, with any missing O put back in the best of up to 25 holes. A form one hop away wasn't, and may include such a gain. It's the end of one of the lowest few hops, and others may end lower. A metal counts as bonded to O and to H within 2.35 and 2.2 Å for Ga and 2.6 and 2.35 Å for Sn. A bond to O is broken or made if it passes that by 0.15 Å on both sides. Coordinates are in Å from the O, the vacant site, the H or the middle of two H.", "film's_making": "The film is modelled by 6 cubic and periodic cells of 154 atoms, with no surface and no hydrogen of their own. They're fully oxidised (Ga at +3, Sn at +4), so no cation dopes them, and they have no carriers. A learned potential cooled each from a melt, at 30 K/ps from 1,900 to 700 K, at no pressure. Its cations began mixed at random, and cells so small can't show whether they would separate. r²SCAN relaxed the cells to zero pressure, though a cube keeps a shear stress, mostly of 1 to 2 GPa, and aged them: it put a vacancy (neutral, and +2) or a proton at each O, or a hydride beside each metal atom, relaxed, undid that and relaxed again, and kept forms that were over 0.04 eV lower with no O–O or metal–metal bond. A wider search can still find lower ones. A sputtered or ALD film isn't made so, and its structure may differ.", "known_errors": "A random sample of defects was repeated, across some tens of amorphous oxides of In or Sn with various other cations. At the same structures, 34 r²SCAN levels differed in VASP by 0.03 eV, and 70 formation energies by 0.05 (root mean squares; 2 and 4% of the gap). From each method's conduction edge, 136 levels lay on average 0.53 eV higher in r²SCAN than in the RPA with G₀W₀'s edge, and 0.38 higher in HSE06 (20 and 14% of G₀W₀'s gap). DD-PBE0's and HISS's differed from the RPA's by 2 and 4% of it (root mean squares), though their gaps are 19 and 23% wider. None of those was a one-electron level, or that of a hydroxyl's own search. The following tests are of the same methods in amorphous In–Ga–Zn oxides, and not in this film. At 34 sites r²SCAN's search was repeated with twice the effort and another seed. Of their 60 forms, 49 kept their energy within 0.05 eV. Seven came out lower, by up to 0.4 eV (about 30% of r²SCAN's gap), and four higher, by up to 0.75. Forms in five compositions were relaxed again in cells eight times as large, in r²SCAN at the lower cutoff and with no new search. Some bare vacancies then gave their electrons to the band, and fell by 0.4 to 1.5 eV (30% of r²SCAN's gap or more), so the small cell can hold forms that a film wouldn't. They were all three neutral ones whose filled level lay within 0.3 eV of the conduction edge, three of 13 from there to 0.7, and seven of nine at +1 within 0.6, but none of 13 deeper forms. With electrons kept at the defect, 39 levels moved by 0.05 eV (root mean square; 4% of that gap), and 81 formation energies by 0.06, but 20 others, in which more than five atoms move over 0.5 Å, by 0.18 (15%). Where the ionised vacancy barely stays at its site, how far it settles depends on the search. ", "lab_check": "Nothing that this method gives for defects in this film has been checked against measurements. Against six measured amorphous oxides with Sn or Mg, HSE06's gaps were on average 31% too narrow, and HISS's and DD-PBE0's 12 and 15% off (root mean squares). What follows is of the same method in oxides of In, Ga and Zn alone. We found no measured thermodynamic level or formation energy of this defect in an amorphous film, so those and their trends with composition are unchecked. In crystalline ZnO, each method makes the vacancy deep, with no stable +1 charge, as is observed. Its filled level's depth there was 32% (1.0 eV) less than its absorption peak's energy in HSE06, which misses our bar of 0.8 eV, and 9 to 11% less in DD-PBE0 and HISS. With no bar set, 53 neutral vacancies' filled levels in amorphous InGaZnO₄ were compared with the mean optical depths of states in two sorts of transistor, which were put down to vacancies only by comparison with DFT. On average HSE06's were 17 and 31% too shallow, DD-PBE0's 36 and 13% too deep, and HISS's within 15%. HSE06's gap of amorphous InGaZnO₄ is 21% under measured ones, and DD-PBE0's and HISS's are 8 to 9% over.", "cell": {"atoms": "Ga28 Sn28 O98", "side_Å": 12.47, "film's_density_g/cm³": 5.95}, "site": "cell 3, site 62 (Ga2Sn2), an O that was chosen at random, apart from its cell's others", "that_O_in_the_perfect_film": {"its_metals_(and_how_many_O_each_has)": "Sn at 2.02 Å (6 O), Sn at 2.05 Å (6 O), Ga at 2.20 Å (6 O), Ga at 2.30 Å (5 O)", "Bader_charge_e": -1.31, "electron's_potential_energy_over_the_mean_at_O_eV": -0.41, "atoms_within_3.5_Å_xyz": "O 0.00 0.00 0.00; Sn 0.58 -1.72 0.88; Sn -0.63 0.54 -1.87; Ga -1.64 0.53 1.37; Ga 0.94 2.05 0.45; O -0.80 -0.88 2.34; O -2.08 1.56 -0.37; O 0.35 2.26 -1.32; O -0.23 1.93 1.87; O 0.15 -1.19 -2.67; O 1.83 -0.81 2.20; O 2.65 1.43 0.56; O -2.26 -0.63 -2.05; O -1.29 -2.82 -0.43; O -3.04 -0.72 0.62; O 1.74 -2.85 -0.28"}, "cell's_gap_eV": {"r²SCAN": 1.61, "HSE06": 2.68, "DD-PBE0": 3.67, "HISS": 3.67, "HSE06, relaxed": 2.75}, "calculated_static_permittivity_in_the_correction": 12.2, "charges": [{"charge": "+2", "starting_structures": "27, of which 3 went to another place or bonding", "film's_change": {"furthest_move": "Ga by 1.36 Å", "move_over_0.5_Å": "4 Ga, 1 Sn and 10 O", "bonds_broken": "7 Ga–O and 3 Sn–O", "bonds_made": "5 Ga–O and 4 Sn–O"}, "atoms_within_3.5_Å_xyz": "O -0.36 -0.63 1.97; Sn -0.76 0.59 -1.99; O -1.90 1.28 -0.28; Ga -1.89 0.24 1.40; Ga 1.08 2.12 0.38; O 0.59 1.90 -1.41; O -0.31 2.17 1.59; O 0.09 -1.10 -2.67; Sn 1.05 -2.17 1.65; O 2.70 1.46 0.61; O -2.38 -0.56 -2.15; O 1.60 -2.84 -0.21; O -1.65 -2.83 -0.50; O -3.23 -0.82 0.61; O 2.69 -1.07 1.94", "formation_energy_eV": {"r²SCAN": 3.39, "HSE06": 3.42, "DD-PBE0": 4.3, "HISS": 4.32, "HSE06, relaxed": 3.52}, "of_which_the_images'_correction_in_r²SCAN_eV": 0.27}, {"charge": "+1", "starting_structures": "4, of which 1 gave electrons to the conduction band", "trapped_electrons": {"of_the_highest_filled_level": "Sn with 4 O has 30% (and gains 0.53 e), Sn with 5 O has 6% (and gains 0.16 e)", "closest_of_those_metals": "Sn–Sn at 3.94 Å, against 3.76 in the perfect film"}, "film's_change": {"furthest_move": "Ga by 1.09 Å", "move_over_0.5_Å": "3 Ga and 4 O", "bonds_broken": "5 Ga–O and 1 Sn–O", "bonds_made": "5 Ga–O and 1 Sn–O"}, "trapped_electrons'_Kohn–Sham_level_eV": {"r²SCAN": -0.68, "HSE06": -1.22, "DD-PBE0": -2.11, "HISS": -1.82}, "formation_energy_eV": {"r²SCAN": 4.36, "HSE06": 4.29, "DD-PBE0": 4.77, "HISS": 4.95}, "of_which_the_images'_correction_in_r²SCAN_eV": 0.06}, {"charge": "0", "starting_structures": "35, of which 7 gave electrons to the conduction band", "trapped_electrons": {"of_the_highest_filled_level": "Sn with 4 O has 16% (and gains 0.68 e), Sn with 5 O has 13% (and gains 0.55 e)", "closest_of_those_metals": "Sn–Sn at 3.16 Å, against 3.76 in the perfect film"}, "film's_change": {"furthest_move": "Ga by 0.41 Å", "bonds_made": "1 Ga–O"}, "atoms_within_3.5_Å_xyz": "Sn -0.53 0.38 -1.60; Sn 0.57 -1.52 0.67; Ga -1.90 0.49 1.51; O -2.05 1.39 -0.20; O -0.82 -0.78 2.27; O 0.16 2.36 -0.99; Ga 0.97 2.39 0.69; O -0.24 1.95 1.96; O 1.79 -0.72 2.13; O 0.11 -1.28 -2.72; O -2.23 -0.69 -1.95; O 2.57 1.52 0.60; O -1.40 -2.92 -0.50; O 1.82 -2.79 -0.31; O -3.19 -0.80 0.69", "trapped_electrons'_Kohn–Sham_level_eV": {"r²SCAN": -1.45, "HSE06": -2.14, "DD-PBE0": -3.05, "HISS": -2.82, "HSE06, relaxed": -2.25}, "formation_energy_eV": {"r²SCAN": 3.53, "HSE06": 3.29, "DD-PBE0": 3.34, "HISS": 3.65, "HSE06, relaxed": 3.28}}], "level_(+2/0)_from_the_conduction_edge_eV": {"r²SCAN": 0.07, "HSE06": -0.06, "DD-PBE0": -0.48, "HISS": -0.33, "HSE06, relaxed": -0.12}, "stable_charge_at_the_conduction_edge,_before_any_hop": {"r²SCAN": "+2", "HSE06": "0", "DD-PBE0": "0", "HISS": "0", "HSE06, relaxed": "0"}, "those_methods_agree_on_it": false, "levels_with_every_charge_at_the_chosen_site_eV": {"(+2/+1)": {"r²SCAN": 0.97, "HSE06": 0.87, "DD-PBE0": 0.47, "HISS": 0.64}, "(+1/0)": {"r²SCAN": -0.83, "HSE06": -0.99, "DD-PBE0": -1.42, "HISS": -1.3}}, "correlation_energy_U_there,_the_second_electron's_level_less_the_first's_eV": {"r²SCAN": -1.8, "HSE06": -1.86, "DD-PBE0": -1.89, "HISS": -1.94}, "notes": ["At charge +2, the film doesn't go back once the defect is undone, but in r²SCAN stays 0.27 eV over where it began.", "At charge +1, relaxing in HSE06 led to another structure, with a move of 0.8 Å, so that has no value."], "note_on_the_runs": "A run of rough relaxations has up to four, with the time of all and the steps of the longest.", "run_times": ["rough r²SCAN relaxations of a search, in our DFT code, 31 runs (153 to 154 atoms): 70 to 907 s each on 4 vCPUs (AMD EPYC, Intel Xeon).", "relaxations with a learned potential, and not DFT, 2 runs (153 atoms): 9 s each on one shared H100.", "r²SCAN relaxation and single point, in our DFT code, 5 runs (153 to 154 atoms): 166 to 919 s each on 8 vCPUs (AMD EPYC, Intel Xeon).", "single points in HSE06, DD-PBE0, HISS, with the search for lower states, in our DFT code, 3 runs (153 atoms): 39 to 128 s each on one H100.", "HSE06 relaxation and single point, in our DFT code, 3 runs (153 atoms): 24 to 59 s each on one H100.", "the molecule O₂ in each method, in our DFT code (2 atoms): 69 s on one H200.", "r²SCAN force constants by finite differences, in our DFT code (154 atoms): 296 s on 8 vCPUs (Intel Xeon).", "single points in HSE06, DD-PBE0, HISS, with the search for lower states, in our DFT code (154 atoms): 1,341 s on 16 vCPUs (Intel Xeon).", "HSE06 relaxation and single point, in our DFT code (154 atoms): 311 s on 16 vCPUs (AMD EPYC).", "single points in r²SCAN, HSE06, DD-PBE0, HISS, with the search for lower states, in our DFT code (154 atoms): 5,116 s on 32 vCPUs (Intel Xeon).", "single points in HSE06, with the search for lower states, in our DFT code (154 atoms): 36 s on one H100."]}